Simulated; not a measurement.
{"formula": "CaMgGe2O6", "space_group": "C2/c", "property": "point defect", "of": {"defect": "Mg on Ca's site"}, "method": {"name": "r²SCAN supercell at one k-point, searched from several starting structures in PBEsol, corrected for its size, and set against HSE06's band edges", "program": "VASP 6.6.1, with our DFT code for the band edges and the permittivity, and pydefect 0.10.1 for the correction", "known_error": "This sort of defect wasn't checked systematically, but donors' levels deeper than 0.1 eV were 0.4 eV from measured ones on average, and anion vacancies' 0.6 eV; formation energies were 0.5 eV off for Schottky and Frenkel pairs, nearly all in halides, and a like calculation of neutral oxygen vacancies was 0.8 eV off."}, "notes": ["Charges from +4 to −2 were calculated, in a supercell of 80 atoms whose images lie 10.1 Å apart. There, at one mean-value k-point, away from Γ, VASP relaxed 20 defect structures with PBEsol, and then, with r²SCAN, the best at each charge that the defect held. A relaxation stops, often at its first step in the second functional, once it is predicted to gain under 4 meV more in the first or 8 meV in the second, and that gain is counted. One that runs out of steps may have up to 50 meV left. The size correction (after Kumagai and Oba) uses a static permittivity of 8.4 to 9.5 by axis.", "O₂ is taken as no richer than at 1000 K and 1 bar, and all else is at 0 K.", "The remaining notes are on the crystal's structure and ground state.", "The gap in r²SCAN is typically 20 to 30% too narrow, by our tests."], "caution": "Some of these results are doubtful; see the notes after them.", "values": {"host_band_gap_eV": 5.17, "stable_charges": [0], "transition_levels": [], "formation_energy_with_fermi_level_at_valence_band_top_eV": {"0": 0.45}, "formation_energy_with_fermi_level_in_mid_gap_eV": 0.45, "growth_for_these_energies": {"favours_the_defect": "most", "chemical_potentials_from_elements_at_0_K_eV": {"Mg": -5.26, "Ca": -6.39}, "in_equilibrium_with": ["solid MgGeO₃ from the Materials Project"]}, "opposite_growth": {"chemical_potentials_from_elements_at_0_K_eV": {"Mg": -5.13, "Ca": -5.84}, "in_equilibrium_with": ["solid CaGeO₃ from the Materials Project"], "adds_to_formation_energy_eV": 0.41}}, "structure": {"cell": {"a": 10.124, "b": 8.95, "c": 5.432, "beta": 105.28}, "sites": [["Ca", "4e", 0, 0.1949, 0.25], ["Mg", "4e", 0, 0.5886, 0.25], ["Ge", "8f", 0.2156, 0.0991, 0.7727], ["O", "8f", 0.1081, 0.4089, 0.1333], ["O", "8f", 0.1355, 0.2633, 0.6591], ["O", "8f", 0.1411, 0.0286, 0.0144]], "relaxed_in": "r²SCAN", "starting_structure": "a calculated one from the Materials Cloud three-dimensional crystals database, as copied in the data set Massive Atomic Diversity"}, "ground_state": {"method": "r²SCAN", "program": "our DFT code", "energy_above_hull_meV_per_atom": 0, "magnetic_order": "none"}, "notes_on_the_results": {"notes": ["Aligned by the mean electrostatic potential, HSE06's valence-band top lies 0.80 eV below r²SCAN's, and its conduction-band bottom 0.31 eV above r²SCAN's, whose gap is 4.07 eV with the supercell's settings. Unless it is said below, a deep level stays put while those edges move, so its depth changes by that edge's shift.", "At a charge of 0, it has 4 O at 2.04 Å, where Ca had 8 O at 2.36 to 2.65 Å (of which 4 O are now 2.82 to 3.17 Å away), and lies 0.4 Å off the site. At a charge of +1 the defect has the localised hole. 79% of its orbital is on one O. The O's bond to Ge, of 1.73 Å, lengthens by 0.09 Å, its bond to Mg, of 2.05 Å, lengthens by 0.14 Å, and its bond to Ca, of 2.34 Å, lengthens by 0.19 Å.", "At a charge of +2 it or the atoms near it can rearrange, but the best such structure that was found misses being stable by 0.51 eV where it comes nearest: it has 6 O at 1.98 to 2.56 Å, where Ca had 8 O at 2.36 to 2.65 Å (of which 2 O are now 2.84 to 3.23 Å away), and lies 0.5 Å off the site, and one O atom has moved 1.7 Å off its site.", "The following capture's numbers are only for information, and aren't settled, since the energy of one of its two charges isn't. At a charge of +1 the defect can capture an electron from the conduction-band bottom, which frees 4.28 eV. The atoms then move, by 2.6 amu^½ Å in mass-weighted distance, and give 1.27 eV to phonons, so the emission peaks at 3.01 eV. Of that relaxation, 0.37 eV is the correction for the cell's size, mostly for the ions' polarisation beyond it. The motion and its forces are only those within the cell. By the forces that set off that motion, the phonons' mean energy is 59 meV, and so the Huang–Rhys factor is 22. That makes the band 0.64 eV wide at half its height in the cold, and 0.71 eV at 300 K. The two states' parabolas cross 1.8 eV up, which is the classical barrier to capture without light. Any error in HSE06's gap passes into these energies.", "A hole traps itself beside it by 0.89 eV, and in the perfect crystal by 0.79 eV, so the defect hardly binds it, and the energy and levels at a charge of +1 aren't counted.", "These numbers aren't settled, and are only for information. With the Fermi level at the valence-band top, the formation energy came out at −0.24 eV at a charge of +3, 0.07 eV at +2 and −0.44 eV at +1. A localised carrier's energy is from an orbital of the distorted cell without it, and moves with its band edge from r²SCAN to HSE06. Counted from the valence-band top, the runs put the level (+1/0) at 0.89 eV.", "An electron that might trap itself beside it wasn't sought. Places off the site weren't searched at a charge of 0, and so small an ion may lie lower at one. Only the nearest neighbours are listed, so longer bonds may be left out. HSE06 often makes so wide a gap too narrow, by a few tenths of an eV or, in the widest, by over 2 eV, so levels may lie further from one edge or both than is given, and one just inside the true gap may be missed. The edges' error also passes into the formation energies of charged states, and of those with a shallow or localised carrier."]}, "run_times": {"this_property": ["Our DFT code, r²SCAN single point (20 atoms, 48 k-points): 13 s on 4 vCPUs (AMD EPYC).", "Our DFT code, HSE06 single point with band energies (20 atoms, 30 k-points, bands at 1 k-point): 58 s on 16 vCPUs (AMD EPYC).", "Our DFT code, r²SCAN single point with band energies (20 atoms, 90 k-points, bands at 4 k-points): 18 s on 4 vCPUs (AMD EPYC).", "Our DFT code, r²SCAN DFPT Γ-point phonons, permittivity and Born charges with their ground state (20 atoms, 48 k-points, further k-points of its own for the field's response): 53 s on 16 vCPUs (Intel Xeon).", "pydefect, finite-size charge corrections, 30 runs: 2 to 3 s each on 4 vCPUs, summing to 64 s.", "Its runs, timed or not, include those on the perfect crystal, and any on an element, but not those behind its hull of competing phases."]}}